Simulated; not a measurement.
{"step": "TiF4* → TiF3* + F*", "covered_by": "Al*, 24 in the cell, or 17.1 a nm²", "face": "Al₃Ti(110)", "about": "Part of a network of reactions for the thermal atomic layer deposition of Al3Ti on itself. The slab was cut from the crystal at rev-vdW-DF2's lattice (a = 3.833, c = 8.610 Å), and is 8.1 Å thick, with its lowest 57% of atoms held and Al outermost. In rev-vdW-DF2 it had the lowest surface energy of 23 endings of 9 low-index faces that aren't polar, each in its smallest cell, at chemical potentials midway between those of the film's equilibria with its two neighbouring solids. In rev-vdW-DF2's tests of this slab with Cl, CO and an adatom, a finer k-mesh than the energies' moved an energy of adsorption by up to 0.03 eV (1.9%), a wider cell (where the site was the same) by 0.007 eV (0.5%), and more held layers by 0.07 eV (4.5%), where the percentages are of those energies' mean size.", "method": "Plane-wave PAW DFT in our DFT code. rev-vdW-DF2 made the structures and vibrations, from starts that learned potentials proposed, and r²SCAN+rVV10, optB88-vdW and RPBE are single points on those structures. optB88-vdW is close kin to rev-vdW-DF2, so their agreement shows little. RPBE has no dispersion, so it binds large fragments too weakly, to the slab and to each other. A star marks what is adsorbed. Energies are electronic, with no zero-point energy unless they say so. PET-MAD ran with D3 dispersion. The slab is Al66Ti18, with its lowest 48 atoms held, in a cell of 1.40 nm² by 30 Å, with a dipole correction. Its k-mesh is 2×2 shifted for structures and 3×3 shifted for energies, which are extrapolated from a Gaussian smearing of 0.2 eV. Each energy had a search for lower electronic states. rev-vdW-DF2's also tested for a magnet, and the other methods have spin only where it found one. In a bond or a structure the slab's atoms are marked (s) and the layer's (l), and z is from the slab's highest atom under the layer alone. Atoms count as bonded within 1.22 times the sum of their covalent radii plus 0.1 Å, and hollows of different stacking aren't told apart. Wavenumbers are with the slab held still, so by the reduced mass the stretch of a bond to one of its atoms is too low, by up to about half where that atom is much the lighter. The layer is held still too, so the stretch of a heavy atom's bond to one of its light atoms can be several times too low. The layer serves as the surface. Its atoms stay near their places in the lowest arrangement found in which all touch the slab, and none of the slab's moves by over about 1.8 Å. Each energy is taken against that layer alone. Whatever the equation names is added to the whole layer. Whether such a layer would form, or last at a process's temperature, isn't tested here. Each reactant and product is at its lowest found, in a cell of its own with the whole layer. But TiF4* was sought by landing the free molecule, so a lower form may lie behind a barrier. A path may pass through such a form, and the values still count from the given one.", "the_layer_alone_in_rev-vdW-DF2": {"copies_by_their_bonds": {"Al to 1 Al": 12, "Al to 5 Al": 6, "Al to 4 Al and 1 Ti": 6}, "contacts_of_bonding_length_between_copies": {"Al–Al": 72}}, "search": "The learned potential PET-MAD began 18 scans and 40 guesses with the bonds half made, and refined the lowest. DFT tried 3 of its lowest paths, and a lower one may exist. Moves between sites are taken to be faster than the step.", "known_errors": ["Against 15 barriers of small molecules on Ru, Rh, Ir and NiAl, derived from measurements (three are those of functionals that match molecular beams, one of them RPBE), the mean absolute error was 0.41 eV (46% of the mean size) in rev-vdW-DF2, 0.50 (55%) in r²SCAN+rVV10, 0.35 (39%) in optB88-vdW and 0.16 (18%) in RPBE. On average rev-vdW-DF2 put the 7 from the gas 0.56 eV (77%) too low, the 5 splittings on the surface 0.29 eV (31%) too low and the 3 recombinations 0.28 eV (22%) too high. In rev-vdW-DF2, 29 differences between them of over 0.2 eV (0.87 on average) were 58% off, and 86% had the right sign. So rev-vdW-DF2 missed our pass mark (0.2 eV and 25%, with differences under 50% off and 85% right in sign). RPBE met it. Trends between faces are barely tested. No measured case had a halogen, a precursor or a large ligand, or was on Mo or a silicide.", "In all 26 whole reactions that were checked against tabulated enthalpies (of metal halides, carbonyls and RuO₄), all four methods put the way from the gaseous precursor to the film too far uphill, by a mean 1.6 to 1.9 eV a molecule (47% to 57% of the mean size). Their spread doesn't show this error, and how it's shared among the steps is unknown.", "That check is of clean faces. Among spectators only two values were checked, water's binding among O on Ru and CO's barrier to burning among O on Rh (with 0.44 of a layer, against the measured 0.5), and the mean absolute error was 0.18 eV (20% of the mean size) in rev-vdW-DF2, 0.33 (37%) in r²SCAN+rVV10, 0.18 (21%) in optB88-vdW and 0.27 (30%) in RPBE. These are too few for a pass.", "A lower arrangement may exist. A fragment that is no step's reactant has seldom had such a start.", "Of 161 random states and tops on covered faces, a search twice as long from another seed found one lower by over 0.1 eV for 29 (18%), by 1.12 eV at most, and only a higher one for 25. It found one for 1 of the 2 that had none.", "In 14 random cases with no spin in the narrower cells, VASP's r²SCAN+rVV10 gave the saddles' heights over their two ends within 0.008 eV of this program's on average (1.0% of their mean size), and 0.04 eV at worst."], "outcome": "The top is a saddle that was converged on DFT's forces, with a negative curvature along its mode. DFT relaxations from its two sides gave the structures before and after it. Those could stop at 0.05 eV/Å, so either may be a shelf and no true minimum. It's the highest point of a path of several stages, not all of which DFT followed. The reactants are still whole on both sides of this saddle, so it only changes how they're bound. A further search went on from there towards the products, and its top lies 0.23 eV lower in rev-vdW-DF2.", "top_above_the_reactants_eV": {"covered": {"rev-vdW-DF2": 0.07, "r²SCAN+rVV10": 0.12, "optB88-vdW": 0.09, "RPBE": 0.17, "range": "0.10 eV, 89% of their mean size (0.05 eV without RPBE)"}, "clean": {"rev-vdW-DF2": 1.02, "r²SCAN+rVV10": 1.17, "optB88-vdW": 1.03, "RPBE": 0.93}}, "top_above_the_free_molecule_eV": {"covered": {"rev-vdW-DF2": -0.33, "r²SCAN+rVV10": -0.64, "optB88-vdW": -0.5, "RPBE": 0.24, "range": "0.88 eV, 206% of their mean size (0.31 eV without RPBE)", "signs": "differ, but only by RPBE's"}, "clean": {"rev-vdW-DF2": -1.32, "r²SCAN+rVV10": -1.52, "optB88-vdW": -1.45, "RPBE": -0.31}}, "rise_of_the_top_from_the_clean_face_eV": {"rev-vdW-DF2": 0.99, "r²SCAN+rVV10": 0.87, "optB88-vdW": 0.95, "RPBE": 0.54, "range": "0.45 eV, 54% of their mean size (0.12 eV without RPBE)", "signs": "agree"}, "rates": {"about": "By transition-state theory, at kT/h over the highest in free energy of the top and the two sides, with no tunnelling, diffusion or count of equivalent paths. Where two fragments meet, a constant is per site, and is to be multiplied by both coverages. The adsorbate's atoms vibrate harmonically on a rigid slab, with imaginary modes and those under 50 cm⁻¹ raised to that, which understates the entropy of what is loosely bound. They leave out the layer's own vibrations and the entropy of its arrangements. The products apart have no energy here, so no rise to them is counted.", "°C": [200, 300, 400], "forward": {"rev-vdW-DF2_zero_point_change_to_the_top_eV": 0.0, "rev-vdW-DF2_prefactor_over_the_top_at_300_°C_per_s": "1.4e+12", "log10_rate_constant_per_s": {"rev-vdW-DF2": [11.4, 11.6, 11.7], "r²SCAN+rVV10": [11.0, 11.2, 11.3], "optB88-vdW": [11.3, 11.4, 11.5], "RPBE": [10.4, 10.7, 11.0], "range": [1.0, 0.9, 0.7], "range_without_RPBE": [0.4, 0.4, 0.4]}}, "from_the_gas": {"about": "Of an ideal gas that is trapped at every collision, and then either leaves or takes this step, on 15 sites a nm².", "collisions_per_site_and_s_at_10_Pa": [7300.0, 6600.0, 6100.0], "log10_chance_per_collision": {"rev-vdW-DF2": [-0.3, -0.5, -0.7], "r²SCAN+rVV10": [0.0, 0.0, 0.0], "optB88-vdW": [0.0, 0.0, -0.1], "RPBE": [-5.9, -5.3, -4.8], "range": [5.9, 5.3, 4.8], "range_without_RPBE": [0.3, 0.5, 0.7]}}}, "in_rev-vdW-DF2": {"apart": {"TiF4*": "F to 1 Al (×2)"}, "along_the_path": {"before": {"eV_against_the_top_on_the_structures_mesh": -0.04, "parting_Ti1–F3_Å": 1.92, "bonded": "F to 1 Al (×2)"}, "top": {"eV_against_the_top_on_the_structures_mesh": 0.0, "parting_Ti1–F3_Å": 1.94, "bonded": "F to 1 Al (×2)"}, "after": {"eV_against_the_top_on_the_structures_mesh": -1.19, "parting_Ti1–F3_Å": 1.99, "bonded": "Ti to 5 Al; F to 1 Al (×4)"}}, "at_the_top": {"bonds_to_the_slab_Å": {"F2–Al(l)": [1.94], "F3–Al(l)": [1.91]}, "own_bonds_Å": {"Ti1–F2": 1.93, "Ti1–F3": 1.94, "Ti1–F4": 1.78, "Ti1–F5": 1.77}, "bader_charge_e": -0.96, "bader_charges_e": {"Ti1": 2.04, "F2": -0.85, "F3": -0.86, "F4": -0.66, "F5": -0.62}, "work_function_eV": {"the_layer_alone": 4.32, "with_it": 4.57}, "moment_of_the_cell_μB": 0.81, "wavenumbers_cm-1": "35i 38 53 63 91 111 126 163 213 222 248 428 452 682 737", "structure_Å": "Ti1 0.00 0.00 5.85; F2 1.20 1.03 4.76; F3 -1.38 0.66 4.65; F4 0.78 -1.59 5.97; F5 -0.53 0.63 7.41; Al(l) 1.33 1.46 2.87; Al(l) -1.53 1.39 2.89"}}, "notes": ["TiF4* is bound differently on the clean face (Ti to 4 Al and 1 Ti; F to 1 Al (×4)), so the two faces' values are of unlike states.", "TiF4* is taken as it lands from the gas, with no full bond from its Ti to the slab. A form with one may be much lower, and may be the one in which it lands on another face.", "The top's structure and vibrations were found without spin. Its single point has spin, which lowers it by 0.17 eV in rev-vdW-DF2.", "The two faces' tops are bound in unlike ways, so their difference includes a change of path."], "doubts": ["Some of these results are doubtful; see the notes after them."], "notes_on_the_results": {"doubts": ["The top has a force of 0.43 eV/Å in the run that gave its energy."]}, "run_times": ["a search for a fragment's layers with the learned potential PET-MAD (114 atoms): 1,811 s on 16 vCPUs (AMD EPYC).", "anneals by molecular dynamics, and relaxations with a learned potential, and not DFT (108 atoms): 63 s on one shared H100.", "relaxations with a learned potential, and not DFT (108 atoms): 2 s on one shared H100.", "rev-vdW-DF2 relaxation of a slab in our DFT code, 3 runs (108 atoms): 74 to 128 s each on 16 vCPUs (AMD EPYC).", "rev-vdW-DF2 single point on a slab in our DFT code, with a search for lower electronic states, 4 runs (108 to 113 atoms): 25 to 485 s each on 16 vCPUs (AMD EPYC).", "a search for a fragment's poses with the learned potential PET-MAD (113 atoms): 467 s on 16 vCPUs (AMD EPYC).", "a search for a step's saddles with the learned potential PET-MAD, 2 runs (113 atoms): 2,044 to 2,810 s each on 16 vCPUs (Intel Xeon).", "rev-vdW-DF2 search for a saddle and its ends in our DFT code, with the learned potential PET-MAD choosing the steps, 3 runs (113 atoms): 951 to 5,996 s each on 16 vCPUs (AMD EPYC, Intel Xeon).", "r²SCAN+rVV10 single point on a slab in our DFT code, with a search for lower electronic states (108 atoms): 122 s on 16 vCPUs (AMD EPYC).", "optB88-vdW single point on a slab in our DFT code, with a search for lower electronic states (108 atoms): 81 s on 16 vCPUs (Intel Xeon).", "RPBE single point on a slab in our DFT code, with a search for lower electronic states (108 atoms): 51 s on 16 vCPUs (Intel Xeon).", "r²SCAN+rVV10 single point on a slab in our DFT code, with a search for lower electronic states (113 atoms): 427 s on 32 vCPUs (AMD EPYC).", "optB88-vdW single point on a slab in our DFT code, with a search for lower electronic states (113 atoms): 221 s on 32 vCPUs (AMD EPYC).", "RPBE single point on a slab in our DFT code, with a search for lower electronic states (113 atoms): 220 s on 32 vCPUs (AMD EPYC).", "rev-vdW-DF2 force constants of an adsorbate by finite differences in our DFT code (113 atoms): 573 s on 16 vCPUs (Intel Xeon).", "rev-vdW-DF2 relaxation of a held top in our DFT code, with the learned potential PET-MAD choosing the steps (113 atoms): 310 s on 16 vCPUs (Intel Xeon)."]}